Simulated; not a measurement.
{"material": "amorphous Ta₇₅Ba₁₇Hf₈ oxide", "family": "optical oxide films and glasses", "design": {"base": "Ta", "second": "Hf", "second_percent": 8, "third": "Ba", "third_percent": 17, "fourth": null, "fourth_percent": 0}, "nominal_atomic_percent": {"Ba": 5.3, "Hf": 2.5, "O": 68.8, "Ta": 23.4}, "method": "One cell of this glass, which learned potentials quenched from the melt and DFT then relaxed. One cell's values scatter about the glass's. Springs kept the hot anions from pairing. So fast a quench leaves more disorder than a real glass has, and the composition may really crystallise or unmix. VASP then calculated the cells in r²SCAN+rVV10 at one k-point, without spin. A cell counts as relaxed if no force is over 0.15 eV/Å. A learned potential proposes how the ions follow a strain or a field, and directions in which it slides are pinned. That can leave one cell's modulus a fifth too high. The moduli are Voigt's averages, an upper bound. Neighbours are counted within 1.32 times the cation's usual distance to its three nearest anions, and their means are over the cations. The mean bond length averages each kind of bond's median. The formation energy is from the elements' crystals and molecules, whose runs had their own cutoff and k-meshes, with no correction. The electrons' responses are plain r²SCAN's. The spectrum is of independent electrons on a finer mesh, with the empty bands raised by HSE06's shift. Tauc's line is fitted where α is 30,000 to 200,000 per cm, and no gap is given where it ends well below the cells' lowest transitions. The index is at 633 nm, from ε∞ in a finite field, with that spectrum's dispersion.", "check_against_measurements": {"summary": "Against measurements on dense films and bulk glasses of oxides and oxynitrides, this method's mean error, and its root-mean-square error in a change, were: density 1% low and 5% (45 cases); Young's modulus 18% low and 21% (29 cases); index 1% high and 3% (34 cases); dielectric constant κ 3% low and 37% (76 cases); Tauc gap 13% low and 23% (31 cases, and 1 with no value). Over amorphous materials of all sorts, they were 1% high and 2% for 50 bond lengths, and 1% high and 13% for 53 coordination numbers. No formation energy or thermal conductivity was compared.", "properties": {"density": {"bar": "met", "least_change_taken_as_resolved": "12%"}, "Young's modulus": {"bar": "missed, with an error in a change of 21% (23% among films), against a bar of 11% and 64% for predicting no change", "least_change_taken_as_resolved": "26%"}, "refractive index": {"bar": "missed, with an error in a change of 4.1% among films, against a bar of 3.5% and 19% for predicting no change", "least_change_taken_as_resolved": "7%"}, "dielectric constant κ": {"bar": "missed, with an error in a change of 37% (45% among films), against a bar of 15% and 90% for predicting no change", "least_change_taken_as_resolved": "57%"}, "Tauc gap": {"bar": "missed, with an error in a change of 23%, against a bar of 9% and 39% for predicting no change", "least_change_taken_as_resolved": "26%"}, "mean bond length": {"bar": "missed, with an error in a change of 2.7% among films, against a bar of 2% and 22% for predicting no change", "least_change_taken_as_resolved": "4%"}, "mean coordination number": {"bar": "missed, with an error in a change of 13% (15% among films), against a bar of 10% and 69% for predicting no change", "least_change_taken_as_resolved": "17%"}}}, "atoms_in_the_cell": {"Ba": 6, "Hf": 2, "O": 70, "Ta": 24}, "density_g_per_cm3": 7.422, "youngs_modulus_gpa": 82.131, "mean_coordination": 6.188, "mean_bond_length_angstrom": 2.186, "formation_energy_ev_per_atom": -3.156, "static_dielectric_constant": 18.155, "refractive_index": 2.044, "tauc_gap_ev": 4.718, "bulk_modulus_gpa": 78.303, "shear_modulus_gpa": 30.989, "electronic_dielectric_constant": 4.025, "hse06_gap_between_levels_at_gamma_ev": 4.707, "failures": [], "structure_from_the_learned_potential": {"cubic_cell_side_angstrom": 11.452, "positions_angstrom": {"Ba": [[5.333, 2.417, 10.252], [0.149, 5.912, 8.212], [3.145, 3.489, 6.197], [3.596, 5.002, 1.507], [5.731, 8.251, 5.991], [8.242, 7.744, 2.221]], "Hf": [[0.552, 10.235, 3.776], [10.512, 4.038, 0.218]], "O": [[7.493, 3.726, 9.339], [5.694, 7.006, 3.611], [6.363, 6.392, 8.786], [6.727, 11.363, 0.198], [6.804, 0.259, 4.138], [6.223, 0.489, 6.859], [10.06, 9.744, 3.558], [8.85, 5.044, 7.344], [6.891, 2.37, 1.198], [4.85, 9.479, 3.736], [6.342, 8.921, 10.37], [3.834, 9.696, 1.512], [4.788, 1.658, 4.893], [9.581, 2.235, 11.166], [11.333, 10.499, 9.453], [10.199, 4.246, 9.756], [3.886, 7.397, 10.026], [8.5, 7.412, 6.208], [8.38, 10.036, 5.54], [2.404, 4.875, 9.021], [5.206, 7.338, 1.115], [0.427, 5.607, 0.564], [7.655, 6.739, 11.375], [1.203, 8.755, 4.915], [10.754, 0.528, 4.356], [0.009, 7.148, 2.961], [0.2, 0.419, 6.902], [10.25, 3.42, 2.476], [4.938, 5.239, 10.664], [4.991, 4.345, 7.955], [10.038, 3.729, 5.155], [6.691, 5.546, 5.92], [8.364, 5.589, 3.825], [8.533, 1.408, 2.736], [3.766, 7.036, 7.578], [5.492, 11.433, 9.346], [3.511, 2.57, 0.703], [10.822, 6.374, 5.44], [2.45, 7.634, 1.221], [1.821, 0.082, 0.467], [2.577, 10.632, 7.881], [6.883, 3.08, 6.811], [8.029, 0.934, 9.37], [4.81, 9.421, 8.002], [4.998, 0.536, 2.356], [7.806, 9.744, 8.215], [0.717, 2.593, 5.45], [2.404, 11.324, 3.742], [1.368, 2.31, 2.818], [7.112, 3.257, 4.139], [10.173, 7.862, 0.49], [10.051, 2.324, 7.806], [4.199, 10.732, 5.841], [8.705, 1.242, 5.562], [7.925, 10.413, 2.416], [8.919, 10.069, 10.77], [6.462, 4.715, 2.208], [3.801, 1.642, 7.964], [1.837, 5.973, 6.086], [2.989, 7.122, 3.654], [9.892, 8.084, 8.851], [1.163, 4.954, 3.658], [10.818, 9.433, 6.723], [3.093, 9.771, 10.252], [0.814, 8.602, 10.993], [0.869, 9.567, 1.956], [1.393, 8.421, 8.17], [0.769, 2.857, 0.099], [8.743, 4.571, 0.984], [4.415, 4.548, 4.156]], "Ta": [[6.847, 0.526, 1.96], [3.278, 8.625, 8.664], [7.15, 10.627, 9.905], [10.543, 1.735, 6.095], [6.937, 4.808, 7.773], [2.298, 9.67, 0.463], [4.228, 11.375, 4.063], [9.015, 9.007, 6.988], [6.051, 7.073, 10.751], [1.271, 6.854, 4.619], [0.726, 10.265, 7.832], [10.349, 9.007, 10.374], [6.681, 1.733, 5.513], [0.142, 3.461, 3.783], [8.02, 3.433, 2.281], [0.481, 7.35, 1.2], [4.233, 8.095, 2.57], [4.019, 5.666, 8.967], [4.529, 0.01, 7.65], [1.896, 1.844, 1.066], [9.181, 5.553, 5.512], [9.02, 2.572, 9.445], [6.113, 5.139, 4.032], [8.873, 11.183, 3.999]]}}, "structure_relaxed_by_dft": {"cubic_cell_side_angstrom": 11.412, "positions_angstrom": {"Ba": [[5.357, 2.403, 10.231], [0.1, 5.882, 8.191], [3.111, 3.471, 6.204], [3.553, 4.97, 1.52], [5.698, 8.236, 5.97], [8.247, 7.739, 2.252]], "Hf": [[0.54, 10.203, 3.775], [10.491, 4.014, 0.231]], "O": [[7.493, 3.737, 9.333], [5.694, 6.983, 3.621], [6.392, 6.376, 8.764], [6.659, 11.335, 0.205], [6.758, 0.268, 4.089], [6.212, 0.434, 6.832], [10.021, 9.682, 3.599], [8.867, 4.966, 7.318], [6.879, 2.402, 1.202], [4.899, 9.46, 3.718], [6.298, 8.888, 10.336], [3.789, 9.692, 1.557], [4.753, 1.646, 4.905], [9.592, 2.194, 11.131], [11.271, 10.493, 9.389], [10.169, 4.229, 9.725], [3.87, 7.36, 10.0], [8.481, 7.358, 6.151], [8.273, 9.973, 5.484], [2.376, 4.832, 9.004], [5.198, 7.318, 1.112], [0.417, 5.592, 0.56], [7.665, 6.754, 11.362], [1.185, 8.735, 4.945], [10.717, 0.566, 4.291], [0.015, 7.117, 2.97], [0.249, 0.405, 6.794], [10.241, 3.445, 2.452], [4.941, 5.214, 10.641], [4.991, 4.364, 7.913], [9.975, 3.646, 5.125], [6.785, 5.492, 5.866], [8.371, 5.414, 3.717], [8.515, 1.463, 2.751], [3.764, 7.004, 7.562], [5.442, 11.397, 9.32], [3.527, 2.558, 0.67], [10.76, 6.303, 5.391], [2.454, 7.605, 1.204], [1.748, 0.071, 0.426], [2.567, 10.605, 7.891], [6.857, 3.045, 6.824], [7.965, 0.952, 9.351], [4.791, 9.392, 7.968], [4.942, 0.607, 2.342], [7.753, 9.726, 8.183], [0.731, 2.63, 5.449], [2.384, 11.272, 3.716], [1.416, 2.319, 2.806], [7.028, 3.224, 4.149], [10.139, 7.881, 0.506], [10.053, 2.257, 7.79], [4.157, 10.672, 5.813], [8.661, 1.198, 5.554], [7.942, 10.43, 2.371], [8.871, 10.062, 10.726], [6.39, 4.697, 2.193], [3.798, 1.666, 7.944], [1.796, 5.948, 6.1], [2.974, 7.132, 3.667], [9.835, 8.066, 8.81], [1.215, 4.944, 3.647], [10.732, 9.421, 6.664], [3.143, 9.732, 10.241], [0.818, 8.574, 10.932], [0.841, 9.51, 1.961], [1.374, 8.39, 8.117], [0.798, 2.866, 0.098], [8.692, 4.546, 0.944], [4.362, 4.545, 4.173]], "Ta": [[6.803, 0.592, 1.951], [3.259, 8.603, 8.64], [7.099, 10.587, 9.875], [10.5, 1.734, 6.043], [6.945, 4.778, 7.769], [2.279, 9.642, 0.458], [4.219, 11.331, 4.036], [8.948, 8.974, 6.941], [6.051, 7.031, 10.72], [1.249, 6.833, 4.624], [0.714, 10.228, 7.771], [10.308, 9.006, 10.325], [6.645, 1.711, 5.509], [0.189, 3.446, 3.761], [8.033, 3.468, 2.321], [0.476, 7.344, 1.202], [4.231, 8.076, 2.567], [3.988, 5.638, 8.954], [4.498, 0.015, 7.619], [1.918, 1.824, 1.045], [9.103, 5.487, 5.476], [9.015, 2.55, 9.415], [6.069, 5.106, 4.013], [8.832, 11.148, 3.971]]}}, "run_times": ["melt and quench on the learned potential PET-MAD-S 1.6 (with VASP's single points, to correct its pressure), 6 runs (102 to 103 atoms): 7,600 to 17,518 s each on 4 vCPUs (AMD EPYC).", "r²SCAN+rVV10 relaxation in VASP, 6 runs (102 to 103 atoms): 505 to 1,487 s each on 16 vCPUs (Intel Xeon).", "r²SCAN response to a field in VASP, 4 runs (102 to 103 atoms): 2,465 to 3,324 s each on 16 vCPUs (AMD EPYC, Intel Xeon).", "r²SCAN+rVV10 force constants in VASP, 4 runs (102 to 103 atoms): 649 to 1,042 s each on 16 vCPUs (AMD EPYC, Intel Xeon).", "r²SCAN+rVV10 elastic constants in VASP, 6 runs (102 to 103 atoms): 1,396 to 2,031 s each on 16 vCPUs (AMD EPYC, Intel Xeon).", "HSE06 levels in VASP, 4 runs (102 to 103 atoms): 281 to 562 s each on 16 vCPUs (AMD EPYC, Intel Xeon).", "r²SCAN optical spectrum in VASP, 4 runs (102 to 103 atoms): 782 to 1,132 s each on 16 vCPUs (AMD EPYC, Intel Xeon)."]}